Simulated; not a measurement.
{"formula": "Zr3Zn", "space_group": "Pm-3n", "property": "surface energy and work function", "of": {"face": "(1 0 0)", "terminations": ["Zr, with Zr2Zn at 1.37 Å beneath it as cut", "Zr2Zn, with Zr at 1.37 Å beneath it as cut"]}, "method": {"name": "r²SCAN on a slab", "program": "dft", "known_error": "In our r²SCAN tests, work functions were 0.2 eV too low on average and up to 0.7 (37 faces of 16 crystals), and five elements' mean surface energies within 21% of measurement; compounds' are untested."}, "notes": ["The surface stress is rough: in our test on one face of a metal, it went from 0.8 to 1.9 N/m with the mesh and the thickness.", "The cut breaks 29.9 Zr–Zr (2.74 to 3.36 Å) and 19.9 Zr–Zn (3.07 Å) bonds per nm², for the two new faces together.", "The slab's two sides differ, so its energy and stress are their means, and any pair of numbers is in the order of the terminations.", "The slab is bare and stoichiometric. A learned potential (PET-OMat) chose its cut and starting positions, from which r²SCAN relaxed it, with its middle held. A reconstruction may have been missed, and no other thickness was tried."], "structure": {"cell": {"a": 5.485}, "sites": [["Zr", "6c", 0.25, 0, 0.5], ["Zn", "2a", 0, 0, 0]], "relaxed_in": "r²SCAN", "starting_structure": "a calculated one from the Alexandria database", "slab": {"atoms": 24, "thickness_A": 16.5, "surface_cell": {"a": 5.49, "b": 5.49, "gamma": 90.0}}}, "values": {"mean_surface_energy_J_per_m2": 1.84, "work_function_eV": [3.23, 3.96], "mean_tensile_surface_stress_averaged_over_directions_N_per_m": 1.6, "outer_atoms_move_out_from_slab_middle_A": [{"Zr": -0.06}, {"Zr": -0.15, "Zn": -0.13}]}, "ground_state": {"method": "r²SCAN", "program": "dft", "energy_above_hull_meV_per_atom": 37, "magnetic_order": "none"}, "notes_on_the_results": {"notes": ["Another cut of this face gives 1.81 J/m²."]}, "run_times": {"this_property": ["The learned potential PET-OMat, first guess at the structure, which DFT may not use (8 atoms): 11 s on 4 vCPUs (AMD EPYC).", "The learned potential PET-OMat, screening and relaxations of candidate slabs, 3 runs (at most 112 atoms): from 38 s (1 face) to 2.5 min (8 faces) on 16 vCPUs (AMD EPYC), summing to 3.8 min.", "r²SCAN relaxation in a fixed cell, 5 runs (cell with vacuum): from 55 s (24 atoms, 49 k-points, 5 steps) to 67 s (24 atoms, 35 k-points, 6 steps) on 16 vCPUs (Intel Xeon), summing to 5.1 min.", "r²SCAN single point, 6 runs: from 19 s (16 atoms, 588 k-points) to 2.2 min (24 atoms, 100 k-points, cell with vacuum) on 16 vCPUs, summing to 6.1 min.", "r²SCAN single point, 3 runs (8 atoms): from 63 s (1,200 k-points) to 2.9 min (1,218 k-points) on 4 vCPUs (Intel Xeon), summing to 5.8 min.", "Together these used 4.4 vCPU-hours.", "These runs were for 5 cuts of its faces together."]}}